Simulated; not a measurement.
{"formula": "NaEuO2", "space_group": "C2/c", "property": "band gap", "method": {"name": "HSE06, without phonons or spin–orbit coupling", "program": "dft", "known_error": "We have no test on trivalent europium, whose empty 4f level may set the gap, and in our tests on three chalcogenides of divalent europium, whose gaps start from 4f levels, HSE06 was 1 to 1.5 eV narrower than the measured gap."}, "notes": ["HSE06 with spin–orbit coupling isn't set up here for magnets.", "Spin–orbit coupling, which is left out, splits a partly filled f shell, and may change this gap markedly.", "The remaining notes are on the crystal's structure and ground state.", "r²SCAN can make the volume of a compound of divalent Eu 5% too small. It also binds trivalent Eu too weakly, by about 0.6 eV for each Eu atom beyond its usual error, in our test against measurement.", "r²SCAN can choose the wrong magnetic order in a metal."], "caution": "The crystal's structure or ground state is in some doubt; see the notes after the results.", "values": {"band_gap_eV": 3.12, "gap_type": "direct", "valence_top_at": "Γ", "conduction_bottom_at": "Γ", "least_direct_gap_eV": 3.12, "band_gap_with_spin_orbit_eV": null}, "structure": {"cell": {"a": 6.694, "b": 13.545, "c": 6.068, "beta": 123.01}, "sites": [["Na", "4e", 0, 0.0566, 0.25], ["Na", "4e", 0, 0.8185, 0.25], ["Eu", "4e", 0, 0.3071, 0.25], ["Eu", "4e", 0, 0.5671, 0.25], ["O", "8f", 0.2091, 0.4368, 0.2086], ["O", "8f", 0.231, 0.3123, 0.7104]], "relaxed_in": "r²SCAN", "starting_structure": "a guess, made by putting other elements into another crystal's structure, and relaxing or resizing it with learned potentials"}, "ground_state": {"method": "r²SCAN", "program": "dft", "energy_above_hull_meV_per_atom": 0, "band_gap_eV": 0.0, "magnetic_order": "ferromagnetic"}, "notes_on_the_results": {"notes": ["Both edges belong to the majority spin.", "The structure was relaxed as a metal's, since r²SCAN leaves it no gap.", "The remaining notes are on the crystal's structure and ground state.", "Its Eu has a moment of about 6 μB, which marks it as trivalent, or nearly so. The real trivalent ion has no moment in its ground state, since its orbital moment, which is left out here, cancels its spin. r²SCAN also puts its one empty majority-spin 4f level at or just above the Fermi level, which closes any real gap or makes it far too narrow.", "r²SCAN puts europium's filled 4f states too high, which often closes a gap, and then makes its magnetic order unreliable. In that functional the crystal's electrons nearly fill whole bands, so the real one may well be a semiconductor."]}, "run_times": {"this_property": ["HSE06 single point with band energies (16 atoms, 75 k-points, bands at 9 k-points, spin-polarised): 68 s on 16 vCPUs (AMD EPYC)."]}}